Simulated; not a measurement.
{"material": "amorphous Si₀.₆Mg₀.₄O₀.₉₇N₀.₄₂ on GaN", "family": "amorphous insulators on GaN and silicon carbide", "design": {"channel": "GaN", "host": "Si", "guest": "Mg", "share": 0.4, "nitrogen": 0.3}, "what": "one cell of amorphous Si₀.₆Mg₀.₄O₀.₉₇N₀.₄₂", "formula": "Mg21N22O52Si32", "method": "Quenched from the melt with the learned potential PET-MAD, which also gave the vibrations, and relaxed with its cell in r²SCAN (our DFT code). The gap with vibrations is from one snapshot, so its difference from the gap at rest is noisy. A gap is at Γ. It passes over one filled level for every 20 anions, and up to as many empty ones that are spread over fewer than ten atoms. The optical permittivity is from r²SCAN in VASP.", "check_against_measurements": {"summary": "Barriers for holes were compared with 18 photoemission values from three groups, mostly of simple oxides on GaN. A change of insulator within one group's values was 0.63 eV off, against 1.03 eV for predicting no change, but among the metal oxides alone it was hardly better than predicting no change. Barriers for electrons failed the same check (1.6 eV off, no better than no change), and oxynitrides, the interface's own dipole and the other properties are unchecked.", "properties": {"barrier for holes": {"bar": "missed, with an error in a change of 0.63 eV, where 0.5 was allowed and predicting no change gives 1.03", "least_change_taken_as_resolved": "0.65 eV"}}, "failed": {"barrier for electrons": "an error in a change of 1.63 eV, against a bar of 0.50 and 1.60 for predicting no change"}}, "known_limit": "Against 12 measured cases on GaN and SiC, ten of this method's conduction edges were within about 0.8 eV, as often high as low. MgO's was about 3 eV too low, and that of an oxide of Al and Ti 1.5 eV too high. So a change in the barrier for electrons between insulators was no better than predicting none.", "caveats": ["By our own rule, a cell is partly crystallised if its cations' strongest Bragg peak is over half a perfect crystal's. Glassy ones have 0.15 to 0.4 of it, and some lie between.", "The hybrid's gaps of these glasses can miss those of real films by about 2 eV either way. Silica's is 9.9 eV against a measured 8.9 (Afanas'ev and Stesmans, 2000), and MgO's barriers on GaN are 2.3 eV for holes and 0.1 for electrons, against a measured 1.2 and 2.8 (Supardan and colleagues, 2019)."], "quench_ps": 13.8, "partly_crystallised": false, "density_g_cm3": 2.655, "optical_permittivity_zz": 2.831, "gap_ev": {"r2scan": 3.679, "hse06": 4.597, "dielectric_dependent_pbe0": 6.252, "dielectric_dependent_pbe0_with_vibrations": 5.95}, "cations": {"Mg": {"anions_around": 4.286, "median_bond_angstrom": 2.073}, "Si": {"anions_around": 4.0, "median_bond_angstrom": 1.668}}, "largest_force_left_ev_angstrom": 0.055, "structure_from_learned_potential": {"lattice_angstrom": [[11.671, 0.0, 0.0], [0.0, 11.671, 0.0], [0.0, 0.0, 11.671]], "sites_fractional": [["O", 0.4294, 0.1125, 0.8745], ["N", 0.2075, 0.5754, 0.5314], ["Si", 0.6899, 0.1681, 0.2991], ["O", 0.9981, 0.3912, 0.023], ["Si", 0.9078, 0.7309, 0.3446], ["Si", 0.9208, 0.6094, 0.183], ["Si", 0.0141, 0.0776, 0.1831], ["Mg", 0.2264, 0.0639, 0.0138], ["Mg", 0.6755, 0.8865, 0.371], ["O", 0.0447, 0.6026, 0.1135], ["O", 0.7451, 0.1503, 0.6178], ["O", 0.6368, 0.2683, 0.8321], ["Si", 0.578, 0.587, 0.4596], ["Mg", 0.8016, 0.4612, 0.3355], ["O", 0.32, 0.1966, 0.0713], ["Mg", 0.2146, 0.9354, 0.7235], ["O", 0.2863, 0.9507, 0.3428], ["Si", 0.5087, 0.7312, 0.3165], ["N", 0.4274, 0.9738, 0.063], ["Mg", 0.3622, 0.1966, 0.7431], ["N", 0.7055, 0.5164, 0.4752], ["O", 0.2866, 0.9331, 0.8843], ["O", 0.3361, 0.1852, 0.3494], ["Si", 0.9417, 0.8441, 0.0928], ["O", 0.5991, 0.2505, 0.0536], ["O", 0.0198, 0.799, 0.4228], ["Mg", 0.3328, 0.5883, 0.1539], ["N", 0.8827, 0.5313, 0.8713], ["N", 0.6652, 0.9206, 0.5718], ["O", 0.2716, 0.7777, 0.4917], ["O", 0.8869, 0.9984, 0.5178], ["Mg", 0.6466, 0.5801, 0.1112], ["Si", 0.6945, 0.2533, 0.9617], ["O", 0.9429, 0.8151, 0.6305], ["O", 0.8134, 0.6113, 0.6695], ["N", 0.5454, 0.739, 0.4612], ["Mg", 0.0472, 0.0729, 0.5061], ["Si", 0.1387, 0.4238, 0.2915], ["O", 0.0327, 0.0971, 0.3277], ["O", 0.1065, 0.3855, 0.6334], ["N", 0.6612, 0.4517, 0.7126], ["O", 0.3986, 0.3533, 0.2152], ["Si", 0.3, 0.4189, 0.8781], ["O", 0.7096, 0.9401, 0.0133], ["Si", 0.1173, 0.6933, 0.0373], ["Si", 0.5, 0.5525, 0.9415], ["N", 0.822, 0.5234, 0.1176], ["O", 0.4888, 0.3324, 0.4339], ["Si", 0.4399, 0.2655, 0.3223], ["O", 0.1438, 0.0397, 0.1534], ["Si", 0.9198, 0.533, 0.7358], ["O", 0.9948, 0.3899, 0.2654], ["Si", 0.5555, 0.3771, 0.7732], ["O", 0.209, 0.539, 0.2671], ["Mg", 0.9416, 0.2426, 0.3577], ["Si", 0.7872, 0.0427, 0.0736], ["O", 0.507, 0.7743, 0.6742], ["O", 0.7043, 0.0679, 0.4015], ["O", 0.485, 0.3105, 0.6677], ["O", 0.2878, 0.42, 0.0192], ["O", 0.2457, 0.3002, 0.8245], ["N", 0.9153, 0.9853, 0.1185], ["N", 0.6947, 0.7671, 0.8252], ["Si", 0.5365, 0.8515, 0.5594], ["Mg", 0.3464, 0.6587, 0.6121], ["N", 0.465, 0.6759, 0.8738], ["N", 0.2221, 0.7451, 0.7313], ["Mg", 0.4752, 0.1467, 0.0572], ["Si", 0.9911, 0.311, 0.6361], ["O", 0.8019, 0.3411, 0.9624], ["N", 0.8795, 0.4133, 0.6444], ["N", 0.9204, 0.5887, 0.3281], ["Si", 0.7386, 0.8049, 0.9601], ["Si", 0.7425, 0.0412, 0.5396], ["O", 0.6623, 0.7384, 0.0534], ["Mg", 0.7644, 0.2785, 0.7128], ["Si", 0.7508, 0.4921, 0.6071], ["Mg", 0.7777, 0.7877, 0.6699], ["N", 0.9973, 0.2414, 0.765], ["O", 0.5552, 0.1962, 0.2786], ["O", 0.2094, 0.1131, 0.7296], ["O", 0.4743, 0.5599, 0.078], ["Si", 0.2917, 0.9132, 0.4757], ["O", 0.0398, 0.5959, 0.7045], ["O", 0.2546, 0.691, 0.0457], ["Mg", 0.3799, 0.8949, 0.218], ["Si", 0.1934, 0.4372, 0.5386], ["O", 0.9815, 0.2286, 0.5233], ["Mg", 0.2576, 0.6484, 0.3854], ["Si", 0.298, 0.3212, 0.1208], ["O", 0.7759, 0.2745, 0.3261], ["N", 0.8974, 0.7579, 0.1986], ["O", 0.7839, 0.137, 0.9667], ["Si", 0.8731, 0.461, 0.9945], ["O", 0.1877, 0.9761, 0.5484], ["N", 0.5495, 0.854, 0.2584], ["N", 0.4472, 0.4328, 0.859], ["O", 0.5122, 0.9029, 0.8538], ["N", 0.9592, 0.2007, 0.1343], ["O", 0.1499, 0.3749, 0.4183], ["O", 0.3744, 0.7102, 0.2749], ["O", 0.2304, 0.5253, 0.8231], ["N", 0.1689, 0.3255, 0.1858], ["Mg", 0.2174, 0.0957, 0.2934], ["Mg", 0.948, 0.2193, 0.9469], ["Mg", 0.5717, 0.8769, 0.0948], ["O", 0.7209, 0.0902, 0.185], ["Si", 0.1328, 0.2012, 0.8066], ["N", 0.4698, 0.5342, 0.5426], ["O", 0.4223, 0.9338, 0.5344], ["O", 0.3086, 0.3624, 0.5712], ["O", 0.0847, 0.6725, 0.9054], ["N", 0.8087, 0.7973, 0.4257], ["O", 0.8764, 0.8038, 0.9742], ["O", 0.1073, 0.1497, 0.9329], ["Mg", 0.1116, 0.719, 0.5731], ["Mg", 0.7207, 0.5843, 0.8267], ["O", 0.077, 0.8235, 0.069], ["Si", 0.4165, 0.9809, 0.9177], ["Mg", 0.3104, 0.7573, 0.8943], ["Si", 0.1479, 0.6355, 0.7878], ["Si", 0.442, 0.3934, 0.5499], ["Si", 0.9134, 0.8577, 0.5032], ["Si", 0.5465, 0.7744, 0.8107], ["Si", 0.0294, 0.3223, 0.141], ["O", 0.5717, 0.6001, 0.309], ["O", 0.6352, 0.5209, 0.9473]]}, "structure_after_r2scan": {"lattice_angstrom": [[11.646, 0.092, -0.301], [0.092, 11.57, 0.116], [-0.301, 0.116, 11.841]], "sites_fractional": [["O", 0.4237, 0.1073, 0.8649], ["N", 0.193, 0.5717, 0.5228], ["Si", 0.7079, 0.181, 0.3039], ["O", 0.0086, 0.3914, 0.0121], ["Si", 0.9017, 0.7276, 0.3397], ["Si", 0.9268, 0.6007, 0.1827], ["Si", 0.0229, 0.0816, 0.1884], ["Mg", 0.2361, 0.0693, 0.0305], ["Mg", 0.667, 0.9008, 0.369], ["O", 0.0535, 0.5988, 0.1189], ["O", 0.7518, 0.1492, 0.6231], ["O", 0.6361, 0.2606, 0.833], ["Si", 0.5595, 0.5895, 0.4655], ["Mg", 0.7877, 0.4638, 0.3577], ["O", 0.3313, 0.2049, 0.0667], ["Mg", 0.2069, 0.9281, 0.7158], ["O", 0.2848, 0.9524, 0.3481], ["Si", 0.4988, 0.7399, 0.322], ["N", 0.4101, 0.9771, 0.057], ["Mg", 0.3513, 0.1944, 0.7328], ["N", 0.6878, 0.5167, 0.4812], ["O", 0.2913, 0.9171, 0.8639], ["O", 0.3616, 0.1798, 0.3315], ["Si", 0.9511, 0.8443, 0.0982], ["O", 0.606, 0.2469, 0.0496], ["O", 0.0118, 0.7891, 0.4302], ["Mg", 0.351, 0.5888, 0.1631], ["N", 0.8812, 0.5311, 0.8652], ["N", 0.6692, 0.9229, 0.5683], ["O", 0.278, 0.7751, 0.4968], ["O", 0.8876, 0.9947, 0.5168], ["Mg", 0.6592, 0.5754, 0.0954], ["Si", 0.7004, 0.2504, 0.9617], ["O", 0.9295, 0.8053, 0.6273], ["O", 0.7985, 0.6117, 0.6704], ["N", 0.5383, 0.7439, 0.4665], ["Mg", 0.0439, 0.0707, 0.5039], ["Si", 0.1496, 0.4217, 0.2855], ["O", 0.0422, 0.1086, 0.3304], ["O", 0.0993, 0.3822, 0.6273], ["N", 0.6554, 0.4462, 0.7159], ["O", 0.4059, 0.3666, 0.2139], ["Si", 0.298, 0.4135, 0.877], ["O", 0.7082, 0.9424, 0.0313], ["Si", 0.1222, 0.6876, 0.0386], ["Si", 0.4995, 0.5476, 0.937], ["N", 0.8313, 0.5241, 0.1025], ["O", 0.4831, 0.3377, 0.4382], ["Si", 0.454, 0.2752, 0.3188], ["O", 0.1536, 0.0433, 0.1643], ["Si", 0.9116, 0.531, 0.7326], ["O", 0.0078, 0.4014, 0.2458], ["Si", 0.5514, 0.3718, 0.7741], ["O", 0.2271, 0.5326, 0.2729], ["Mg", 0.968, 0.2666, 0.363], ["Si", 0.7924, 0.0437, 0.0859], ["O", 0.5154, 0.788, 0.6805], ["O", 0.707, 0.079, 0.4054], ["O", 0.4777, 0.3077, 0.6685], ["O", 0.2878, 0.4218, 0.0146], ["O", 0.243, 0.295, 0.8237], ["N", 0.9239, 0.985, 0.1298], ["N", 0.6967, 0.7694, 0.835], ["Si", 0.5378, 0.8566, 0.5615], ["Mg", 0.3308, 0.652, 0.6164], ["N", 0.4647, 0.6716, 0.864], ["N", 0.2087, 0.7387, 0.7256], ["Mg", 0.4773, 0.1495, 0.031], ["Si", 0.9844, 0.3083, 0.6373], ["O", 0.8076, 0.3379, 0.9566], ["N", 0.8712, 0.4128, 0.643], ["N", 0.9081, 0.5819, 0.3265], ["Si", 0.7387, 0.8096, 0.9698], ["Si", 0.7473, 0.0442, 0.5412], ["O", 0.6625, 0.739, 0.0563], ["Mg", 0.7651, 0.277, 0.7198], ["Si", 0.7372, 0.4903, 0.6115], ["Mg", 0.7735, 0.7933, 0.6817], ["N", 0.994, 0.2421, 0.7674], ["O", 0.5785, 0.2281, 0.2815], ["O", 0.1985, 0.1105, 0.7244], ["O", 0.482, 0.5586, 0.072], ["Si", 0.2925, 0.9119, 0.4785], ["O", 0.0308, 0.5916, 0.7033], ["O", 0.2603, 0.6819, 0.0445], ["Mg", 0.3686, 0.9033, 0.2171], ["Si", 0.1816, 0.4321, 0.533], ["O", 0.9774, 0.2263, 0.5269], ["Mg", 0.2561, 0.6512, 0.3868], ["Si", 0.3065, 0.3262, 0.1192], ["O", 0.7968, 0.2849, 0.3325], ["N", 0.9107, 0.752, 0.1978], ["O", 0.7887, 0.1325, 0.973], ["Si", 0.8799, 0.4595, 0.9866], ["O", 0.1879, 0.9744, 0.5458], ["N", 0.5421, 0.8583, 0.2568], ["N", 0.4446, 0.4263, 0.8585], ["O", 0.5193, 0.8988, 0.8773], ["N", 0.9703, 0.2032, 0.1267], ["O", 0.1383, 0.3666, 0.4118], ["O", 0.3625, 0.7243, 0.2753], ["O", 0.2268, 0.5224, 0.8196], ["N", 0.1812, 0.3224, 0.1848], ["Mg", 0.224, 0.105, 0.3048], ["Mg", 0.9545, 0.2135, 0.9464], ["Mg", 0.5616, 0.8748, 0.093], ["O", 0.7372, 0.1001, 0.1954], ["Si", 0.1306, 0.1954, 0.8076], ["N", 0.4547, 0.5359, 0.5467], ["O", 0.4228, 0.9415, 0.5371], ["O", 0.3001, 0.3555, 0.5653], ["O", 0.0844, 0.6691, 0.9066], ["N", 0.8021, 0.802, 0.4071], ["O", 0.8772, 0.8124, 0.9809], ["O", 0.1142, 0.1403, 0.932], ["Mg", 0.0968, 0.7082, 0.5721], ["Mg", 0.7168, 0.5842, 0.8259], ["O", 0.0843, 0.8202, 0.0694], ["Si", 0.4085, 0.9757, 0.9133], ["Mg", 0.308, 0.7461, 0.8902], ["Si", 0.1385, 0.6328, 0.7886], ["Si", 0.4327, 0.3927, 0.5507], ["Si", 0.9019, 0.8508, 0.4998], ["Si", 0.5481, 0.7767, 0.8167], ["Si", 0.0403, 0.3245, 0.1325], ["O", 0.5435, 0.6002, 0.3201], ["O", 0.6355, 0.5142, 0.9415]]}, "run_times": ["r²SCAN and HSE06 on the channel's crystal in our DFT code (4 atoms): 11 s on 16 vCPUs (Intel Xeon).", "melt, quench and vibrations of the glass with PET-MAD, 6 runs (127 atoms): 1,802 to 2,136 s each on 4 vCPUs (AMD EPYC, Intel Xeon).", "r²SCAN relaxation of the glass in our DFT code, 6 runs (127 atoms): 93 to 500 s each on 16 vCPUs (AMD EPYC, Intel Xeon).", "levels of the glass in our DFT code, once with HSE06 and twice with dielectric-dependent PBE0, 6 runs (127 atoms): 211 to 695 s each on 16 vCPUs (AMD EPYC, Intel Xeon).", "melt and quench of the insulator on the channel with PET-MAD, 10 runs (312 atoms): 674 to 1,185 s each on 16 vCPUs (AMD EPYC, Intel Xeon).", "r²SCAN relaxation of the stack in our DFT code, 10 runs (402 atoms): 386 to 932 s each on 16 vCPUs (AMD EPYC, Intel Xeon)."]}